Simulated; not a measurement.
{"formula": "LaRuSn3", "space_group": "I4mm", "property": "Mössbauer parameters", "of": {"nucleus": "99Ru"}, "method": {"name": "r²SCAN", "program": "dft", "known_error": "In our tests its isomer shifts missed 11 measured ones by 0.06 mm/s on average, of a range of 1.9."}, "notes": ["The parameters are for atoms at rest. Velocities are for the γ ray of 89.4 keV. The coupling is eQVzz, for the excited level's tabulated quadrupole moment Q of +231 mb (Stone, IAEA, INDC(NDS)-0833, 2021).", "The isomer shift is against Ru metal, from the density at the nucleus by a straight line that is fitted to the measured shifts of 11 sites. Four of those are complex ions, which we calculated in salts of our own choice. We haven't compared this nucleus's calculated couplings with measured ones.", "Spin–orbit coupling is left out, which can move the gradients at and beside Sn. In our tests it moved some heavy elements' by next to nothing, and Bi's in Bi₂Se₃ by over half."], "caution": "The crystal's structure or ground state is in some doubt; see the notes after the results.", "structure": {"cell": {"a": 4.769, "c": 11.064}, "sites": [["La", "2a", 0, 0, 0], ["Ru", "2a", 0, 0, 0.3325], ["Sn", "2a", 0, 0, 0.5596], ["Sn", "4b", 0, 0.5, 0.2405]], "relaxed_in": "r²SCAN", "starting_structure": "a calculated one from the Alexandria database"}, "values": {"sites": {"Ru": {"isomer_shift_mm_per_s": -0.5, "quadrupole_coupling_mm_per_s": -0.09, "Vzz_1e21_V_per_m2": -1.14, "asymmetry": 0, "Vzz_axis": "along c (towards a neighbouring Sn)"}}}, "ground_state": {"method": "r²SCAN", "program": "dft", "energy_above_hull_meV_per_atom": 42, "magnetic_order": "none"}, "notes_on_the_results": {"notes": ["By Löwdin's projections, Ru's d orbitals hold 7.66 electrons, and dxy + dx²−y² − (dxz + dyz)/2 − dz² is −0.03, with z along the axis of Vzz. These counts move charge from anions to cations, so they compare only between sites with like neighbours, and to about 0.03 electron. A positive imbalance makes Vzz more positive, but uneven p orbitals, which aren't counted, often outweigh it.", "The remaining notes are on the crystal's structure and ground state.", "The crystal lies 42 meV per atom above another structure of this formula, a measured one (COD 1523524) in space group Pm-3n."]}, "run_times": {"this_property": ["r²SCAN single point with electric field gradients, 2 runs (5 atoms): 18 s (1,600 k-points) and 31 s (3,200 k-points) on 4 vCPUs (AMD EPYC).", "r²SCAN single point (5 atoms, 864 k-points): 18 s on 4 vCPUs (AMD EPYC).", "Together these used 4.5 vCPU-minutes."]}}